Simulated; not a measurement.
{"material": "amorphous SiO₂/largely crystalline HfO₂ with an oxide layer of 50% La and 50% Pr", "family": "dipole layers between amorphous silica and largely crystalline hafnia", "design": {"dopant": "Pr", "codopant": "La", "share": 50}, "added_cations_1e14_per_cm2": {"La": 3.63, "Pr": 3.63}, "method": "Learned potentials made this structure. NEP89 quenched the two films, and PET-MAD relaxed them, and then, with every mass set to 25 u, melted the middle of the stack at 5000 K, held it at 3200 K for 4.5 ps, cooled it to 1400 K in 9 ps and then to 100 K, and relaxed it. r²SCAN in our DFT code at 500 eV (PAW, Γ point, dipole correction) then relaxed it for up to 12 steps, towards 0.12 eV/Å. Atoms tagged 0 stayed where the potentials put them, and those tagged 2 moved as one body. The undoped stacks' and crystalline oxides' values were calculated beforehand in our DFT code, with the same PAW files. A threshold shift is the vacuum step of a blank, which is the same stack with a layer of HfO₂, less this stack's. The learned potential is poor for open 4f shells, so it melted La in place of Pr, and only the DFT relaxation tells the two apart. There Pr is trivalent, with its 4f electrons held in the core, so their levels are left out of the gap.", "check_against_measurements": "This method missed its check: for six elements, differences between mean shifts were 0.32 V off, where 0.25 was allowed and predicting no change gives 0.44. That supports a large change's direction, and not its size. The other quantities are unchecked. No measured shift was compared for Pr.", "limits": "There is no silicon channel, gate metal or fixed charge, and the layer was put at the interface by hand. The potentials have no explicit long-range electrostatics. PET-MAD's energies favour large dipoles more than r²SCAN's do, so it probably exaggerates differences between layers. The slab's free faces can set its gap. The melt's height is fixed by an assumed volume for each oxide, which the added thickness mostly repeats.", "note": "This is one small glass. Its step scatters from glass to glass by 0.6 to 1.2 V, depending on the layer, so only the mean of many is a prediction. A state's shares are as our DFT code divides it among the atoms, and another division would give other shares.", "caution": "Some of these results are doubtful; see the notes after them.", "zero_of_the_shifts": "The blank only adds HfO₂ to HfO₂, which should shift nothing, yet its vacuum step lies 0.26 ± 0.05 V from that of the stack with no layer, for an unknown cause. So the zero of these shifts is unsure by about that much, and those from the blank were mostly more negative than the measured ones.", "threshold_shift_of_all_cells_V": {"mean": -0.665, "standard_error": 0.074, "cells": 126, "mean_from_the_stack_with_no_layer": -0.4}, "r2SCAN": {"vacuum_step_hafnia_less_silica_eV": -1.247, "slab_gap_eV": 4.29, "highest_filled_state_shares": {"Si": 0.0, "O": 0.95, "Hf": 0.05, "Pr": 0.0, "La": 0.0}, "lowest_empty_state_shares": {"Si": 0.01, "O": 0.53, "Hf": 0.4, "Pr": 0.01, "La": 0.05}, "threshold_shift_V": -0.774, "largest_force_left_eV_per_angstrom": 0.196, "dopants": {"La": {"effective_coordination_number": 5.66, "oxygen_bond_angstrom": 2.448, "share_of_its_oxygens_on_Si": 0.38, "share_of_its_oxygens_on_Hf": 0.75}, "Pr": {"effective_coordination_number": 5.69, "oxygen_bond_angstrom": 2.412, "share_of_its_oxygens_on_Si": 0.27, "share_of_its_oxygens_on_Hf": 0.77}}, "Si_O_Si_bridges": 42, "oxygens_on_one_Si": 12, "O_O_bonds": 0}, "structure_from_the_learned_potentials": {"cell_angstrom": [10.5, 10.5, 29.0], "elements": "Si O O Si O O Si O O O O O O O O O O O Si Si O Si O O O O Si Si O O Si O O Si Si O Si O Si Si O O O O Si Si O O O O O O O Si Si O O O Si Si Si O O Si O O O Si O O O Si O Hf Hf O Hf O O O Hf O O Hf O O O O O O Hf Hf Hf O O O O Hf O Hf Hf O O Hf Hf O O Hf O Hf Hf O Hf O Hf O Hf O O O O O Hf O O Hf O O O Hf O O O O O O O O O O O Hf O Hf Pr O La Pr Pr O La O O O O O O O O La O La Pr O", "tags": "11011001011100100110111101100100010001010000011110010010001101101000101011122212211221222112121122221112122112222112111122112212112121122122111211111111111111111111", "positions_angstrom": [[4.248, 9.939, 11.273], [3.588, 6.787, 9.497], [6.627, 9.704, 5.176], [10.11, 0.921, 10.924], [7.475, 6.493, 12.089], [6.718, 4.893, 7.37], [4.509, 2.993, 8.083], [5.883, 2.923, 8.936], [7.6, 8.615, 7.467], [8.755, 0.941, 11.773], [5.231, 5.729, 11.207], [7.162, 9.772, 10.035], [5.556, 5.339, 5.032], [1.045, 4.351, 5.693], [4.261, 9.905, 9.654], [8.348, 3.036, 8.033], [1.243, 9.675, 5.307], [7.444, 4.716, 9.997], [0.793, 6.185, 10.98], [0.204, 8.68, 6.083], [4.579, 8.324, 11.513], [0.386, 2.241, 16.478], [0.217, 4.27, 14.025], [0.824, 7.519, 10.016], [4.457, 6.346, 7.152], [7.747, 2.207, 17.95], [4.884, 7.121, 10.41], [7.862, 9.688, 6.252], [9.864, 2.401, 5.996], [0.667, 4.792, 10.09], [4.021, 10.445, 8.192], [7.293, 3.114, 5.584], [2.915, 6.08, 5.059], [0.851, 3.251, 9.633], [3.371, 5.82, 8.215], [4.822, 3.277, 6.503], [7.117, 3.914, 8.613], [8.91, 7.972, 9.483], [1.555, 5.878, 5.949], [6.751, 5.161, 11.432], [3.652, 4.265, 8.632], [3.831, 10.454, 5.072], [1.917, 5.953, 7.53], [3.85, 1.557, 8.282], [6.113, 4.17, 6.031], [2.225, 1.654, 11.776], [6.195, 7.45, 9.488], [8.672, 5.756, 14.317], [5.278, 0.27, 12.198], [1.891, 1.73, 5.925], [5.171, 9.845, 7.211], [2.106, 2.51, 10.383], [8.015, 0.734, 6.741], [0.844, 2.901, 6.429], [8.836, 6.716, 12.997], [9.223, 9.119, 5.574], [2.683, 10.059, 7.357], [0.941, 3.118, 8.043], [10.386, 8.622, 9.267], [7.397, 8.507, 9.088], [2.395, 0.167, 5.87], [2.848, 9.233, 16.02], [1.321, 0.928, 16.375], [8.362, 2.306, 6.562], [10.451, 10.078, 10.08], [4.749, 7.971, 5.153], [0.517, 7.113, 5.691], [4.431, 6.442, 5.538], [9.99, 6.189, 11.973], [0.293, 8.938, 7.69], [10.08, 2.326, 10.094], [5.069, 9.499, 5.612], [10.455, 8.792, 18.031], [7.493, 1.503, 16.083], [1.073, 9.104, 19.678], [3.728, 9.039, 22.148], [4.845, 7.291, 22.437], [6.21, 0.288, 23.909], [6.376, 3.475, 15.572], [3.726, 5.544, 22.149], [4.843, 0.29, 22.434], [7.296, 1.409, 14.01], [2.161, 7.292, 19.215], [7.509, 9.033, 23.538], [3.728, 2.042, 22.147], [10.191, 7.332, 20.276], [8.978, 5.537, 22.149], [6.254, 2.034, 21.951], [8.653, 0.284, 23.96], [8.229, 10.12, 16.052], [6.622, 5.28, 16.523], [2.26, 9.038, 23.542], [3.364, 3.749, 17.085], [3.404, 3.792, 23.961], [10.411, 2.375, 18.042], [7.482, 3.96, 19.902], [8.653, 3.782, 23.959], [4.842, 3.792, 22.435], [8.658, 7.286, 23.966], [7.505, 2.033, 23.535], [10.154, 5.288, 15.688], [7.27, 6.21, 18.46], [8.611, 7.607, 16.56], [2.257, 2.04, 23.537], [6.01, 5.348, 19.837], [0.961, 3.79, 23.911], [8.979, 9.033, 22.148], [9.006, 7.404, 18.502], [8.992, 8.268, 13.41], [10.097, 7.285, 22.44], [10.093, 3.785, 22.436], [1.008, 9.028, 21.958], [7.508, 5.534, 23.538], [5.923, 7.145, 16.045], [5.774, 8.947, 19.787], [3.409, 7.292, 23.968], [1.094, 5.654, 19.754], [5.09, 7.161, 20.292], [3.704, 2.056, 18.293], [5.02, 0.166, 20.312], [6.256, 9.032, 21.954], [6.216, 7.286, 23.911], [3.33, 0.45, 16.903], [10.173, 5.647, 18.242], [6.211, 3.788, 23.909], [2.257, 5.54, 23.541], [3.546, 5.245, 15.739], [1.004, 2.034, 21.953], [8.526, 4.553, 16.767], [6.742, 8.878, 16.774], [6.255, 5.535, 21.953], [7.495, 8.935, 18.744], [1.006, 5.534, 21.955], [10.375, 3.9, 20.247], [3.666, 2.183, 15.74], [3.403, 0.291, 23.959], [8.977, 2.033, 22.145], [5.77, 0.351, 16.466], [0.966, 7.285, 23.916], [0.962, 0.29, 23.91], [0.086, 0.232, 20.323], [9.01, 3.763, 18.648], [4.798, 3.87, 20.369], [10.093, 0.284, 22.436], [5.189, 2.321, 13.803], [2.382, 10.29, 18.737], [8.909, 2.943, 13.194], [10.376, 9.055, 15.698], [5.897, 2.098, 19.411], [2.303, 4.433, 18.723], [1.619, 1.982, 19.707], [4.976, 8.868, 17.966], [9.548, 2.122, 15.527], [2.079, 6.081, 11.925], [2.988, 2.6, 12.827], [0.668, 1.283, 12.167], [2.825, 0.148, 11.616], [1.22, 3.664, 16.274], [0.877, 6.801, 15.605], [7.384, 9.736, 12.272], [6.788, 3.899, 12.445], [3.309, 7.318, 17.016], [2.363, 4.818, 13.709], [5.204, 4.7, 17.876]]}, "structure_after_r2SCAN": {"cell_angstrom": [10.5, 10.5, 29.0], "elements": "Si O O Si O O Si O O O O O O O O O O O Si Si O Si O O O O Si Si O O Si O O Si Si O Si O Si Si O O O O Si Si O O O O O O O Si Si O O O Si Si Si O O Si O O O Si O O O Si O Hf Hf O Hf O O O Hf O O Hf O O O O O O Hf Hf Hf O O O O Hf O Hf Hf O O Hf Hf O O Hf O Hf Hf O Hf O Hf O Hf O O O O O Hf O O Hf O O O Hf O O O O O O O O O O O Hf O Hf Pr O La Pr Pr O La O O O O O O O O La O La Pr O", "tags": "11011001011100100110111101100100010001010000011110010010001101101000101011122212211221222112121122221112122112222112111122112212112121122122111211111111111111111111", "positions_angstrom": [[4.323, 9.808, 11.234], [3.587, 6.764, 9.504], [6.627, 9.704, 5.176], [10.199, 0.861, 10.876], [7.475, 6.393, 12.09], [6.718, 4.893, 7.37], [4.509, 2.993, 8.083], [5.876, 2.937, 8.948], [7.6, 8.615, 7.467], [8.829, 0.808, 11.668], [5.246, 5.622, 11.151], [7.096, 9.722, 9.991], [5.556, 5.339, 5.032], [1.045, 4.351, 5.693], [4.234, 9.837, 9.626], [8.348, 3.036, 8.033], [1.243, 9.675, 5.307], [7.493, 4.72, 9.963], [0.851, 6.096, 10.966], [0.204, 8.68, 6.083], [4.647, 8.212, 11.486], [0.809, 1.516, 16.031], [0.325, 3.942, 13.948], [0.801, 7.415, 9.98], [4.457, 6.346, 7.152], [8.112, 1.475, 17.597], [4.924, 7.028, 10.378], [7.862, 9.688, 6.252], [9.864, 2.401, 5.996], [0.965, 4.696, 10.104], [4.021, 10.445, 8.192], [7.293, 3.114, 5.584], [2.915, 6.08, 5.059], [0.972, 3.161, 9.632], [3.371, 5.82, 8.215], [4.822, 3.277, 6.503], [7.117, 3.914, 8.613], [8.909, 7.978, 9.502], [1.555, 5.878, 5.949], [6.765, 5.068, 11.393], [3.652, 4.265, 8.632], [3.831, 10.454, 5.072], [1.917, 5.953, 7.53], [3.85, 1.557, 8.282], [6.113, 4.17, 6.031], [2.318, 1.501, 11.728], [6.223, 7.359, 9.445], [8.714, 5.311, 14.114], [5.419, 0.119, 12.076], [1.891, 1.73, 5.925], [5.171, 9.845, 7.211], [2.199, 2.299, 10.298], [8.015, 0.734, 6.741], [0.844, 2.901, 6.429], [8.908, 6.411, 12.903], [9.223, 9.119, 5.574], [2.683, 10.059, 7.357], [0.941, 3.118, 8.043], [10.408, 8.567, 9.257], [7.388, 8.464, 9.069], [2.395, 0.167, 5.87], [3.236, 8.503, 15.65], [1.682, 0.136, 15.944], [8.362, 2.306, 6.562], [10.558, 10.021, 10.04], [4.749, 7.971, 5.153], [0.517, 7.113, 5.691], [4.431, 6.442, 5.538], [9.955, 5.852, 11.792], [0.293, 8.938, 7.69], [10.162, 2.307, 10.114], [5.069, 9.499, 5.612], [10.823, 8.136, 17.708], [7.883, 0.747, 15.732], [1.502, 8.386, 19.31], [4.14, 8.28, 21.747], [5.258, 6.532, 22.036], [6.623, -0.471, 23.508], [6.876, 2.897, 15.148], [4.139, 4.786, 21.748], [5.256, -0.469, 22.034], [7.434, 0.804, 13.779], [2.543, 6.564, 18.841], [7.921, 8.274, 23.137], [4.14, 1.283, 21.746], [10.581, 6.579, 19.891], [9.391, 4.778, 21.748], [6.667, 1.275, 21.55], [9.066, -0.475, 23.559], [8.624, 9.391, 15.756], [7.001, 4.649, 16.127], [2.673, 8.279, 23.141], [3.738, 2.983, 16.654], [3.816, 3.033, 23.56], [10.832, 1.676, 17.601], [7.882, 3.242, 19.508], [9.065, 3.023, 23.558], [5.255, 3.034, 22.034], [9.07, 6.527, 23.565], [7.918, 1.274, 23.134], [10.287, 5.049, 15.546], [7.681, 5.55, 18.08], [9.238, 6.754, 16.193], [2.67, 1.281, 23.136], [6.404, 4.607, 19.417], [1.374, 3.032, 23.51], [9.392, 8.274, 21.747], [9.41, 6.743, 18.198], [9.28, 7.897, 13.394], [10.51, 6.526, 22.039], [10.506, 3.026, 22.035], [1.421, 8.27, 21.557], [7.921, 4.776, 23.137], [6.33, 6.534, 15.662], [6.158, 8.205, 19.419], [3.822, 6.534, 23.567], [1.492, 4.906, 19.344], [5.493, 6.412, 19.907], [4.089, 1.334, 17.921], [5.43, -0.569, 19.922], [6.669, 8.273, 21.553], [6.628, 6.527, 23.51], [3.785, -0.308, 16.535], [10.574, 4.956, 17.823], [6.624, 3.03, 23.508], [2.67, 4.782, 23.14], [4.081, 4.493, 15.324], [1.417, 1.275, 21.552], [8.88, 3.83, 16.419], [7.072, 8.228, 16.436], [6.668, 4.777, 21.552], [7.879, 8.214, 18.369], [1.418, 4.775, 21.554], [10.78, 3.16, 19.834], [4.162, 1.387, 15.394], [3.816, -0.467, 23.558], [9.39, 1.274, 21.744], [6.151, -0.402, 16.217], [1.379, 6.526, 23.515], [1.375, -0.469, 23.509], [0.488, -0.506, 19.938], [9.39, 3.005, 18.24], [5.182, 3.143, 19.974], [10.506, -0.474, 22.035], [5.391, 2.045, 13.492], [2.78, 9.563, 18.354], [8.968, 2.762, 13.196], [10.924, 8.491, 15.385], [6.267, 1.38, 19.04], [2.699, 3.741, 18.294], [2.001, 1.261, 19.289], [5.322, 8.143, 17.622], [9.914, 1.402, 15.155], [2.045, 6.167, 12.006], [3.133, 2.476, 12.706], [0.759, 1.181, 12.125], [2.914, -0.013, 11.677], [1.8, 2.808, 15.83], [1.438, 6.193, 15.346], [7.549, 9.498, 12.194], [6.808, 3.756, 12.328], [3.695, 6.576, 16.667], [2.449, 4.615, 13.586], [5.63, 4.004, 17.488]]}, "notes_on_the_results": {"known_limit": "Where our DFT code holds a lanthanide's 4f shell in the core, it uses pslibrary's PAW files with an added f projector. That projector was set by agreement with VASP, so a repeat in VASP isn't wholly independent. "}, "run_times": ["melt and quench of 2 cells with the learned potential PET-MAD, 64 runs (164 atoms): 2,612 to 6,873 s each on 4 vCPUs (AMD EPYC, Intel Xeon).", "r²SCAN relaxation in our DFT code, 126 runs (164 atoms): 172 to 1,145 s each on 16 vCPUs (AMD EPYC, Intel Xeon).", "HSE06 single point in our DFT code, 4 runs (164 atoms): 485 to 807 s each on 16 vCPUs (AMD EPYC, Intel Xeon)."]}